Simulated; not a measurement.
{"formula": "AlCl4", "space_group": "P-1", "property": "refractive index and optical absorption", "method": {"name": "r²SCAN+rVV10 by independent particles, moved to HSE06's gap, without excitons, local fields, phonons or spin–orbit coupling", "program": "dft", "known_error": "In our tests on 54 crystals with direct gaps over 1.2 eV, it missed the refractive index measured below the gap by 3% on average, while Abbe numbers were about a quarter too high, and absorption near the edge was often only half the measured."}, "notes": ["Local fields would lower the index and the absorption most for light polarised perpendicular to its chains.", "The onsets rest on HSE06's gap, which is too narrow in such halides, and leave out excitons, which lower a real edge and so take back part of that error. In our tests on five, that gap lay from 1.5 eV under the measured edge of absorption to 0.3 above it.", "The remaining notes are on the crystal's structure and ground state.", "The gap of a halide in r²SCAN+rVV10 is typically 25 to 35% too narrow, by our tests."], "caution": "Some of these results are doubtful; see the notes after them.", "structure": {"cell": {"a": 6.291, "b": 6.606, "c": 6.882, "alpha": 89.6, "beta": 93.16, "gamma": 68.92}, "sites": [["Al", "2i", 0.2309, 0.0354, 0.4079], ["Cl", "2i", -0.0126, 0.2005, 0.626], ["Cl", "2i", 0.1724, 0.1586, 0.1204], ["Cl", "2i", 0.3369, 0.5951, 0.9634], ["Cl", "2i", 0.4609, 0.2481, 0.5114]], "relaxed_in": "r²SCAN+rVV10", "starting_structure": "a calculated one from the Open Quantum Materials Database"}, "values": {"refractive_index_at_long_wavelengths": 1.69, "electronic_permittivity": 2.85, "refractive_index_at_589_nm": 1.71, "refractive_index_at_589_nm_by_polarisation": {"at 39° from c": 1.63, "at 40° from b": 1.64, "at 34° from a": 1.85}, "birefringence_at_long_wavelengths": 0.189, "birefringence_at_589_nm": 0.211, "abbe_number": 41, "onset_of_direct_absorption_at_1_per_μm_eV": 5.44, "onset_above_band_gap_eV": 0.94, "onset_of_direct_absorption_at_10_per_μm_eV": 5.51, "direct_absorption_at_589_nm_per_μm": 0, "efficiency_of_an_ideal_solar_cell_0.5_μm_thick_by_direct_absorption_percent": 0.0}, "ground_state": {"method": "r²SCAN+rVV10", "program": "dft", "energy_above_hull_meV_per_atom": 58, "magnetic_order": "none"}, "notes_on_the_results": {"notes": ["Every transition is moved up by 1.25 eV, which makes the least direct gap 4.55 eV, as in HSE06. The band gap in HSE06 is 4.50 eV, and without phonons nothing is absorbed between the two.", "The transition across r²SCAN+rVV10's least direct gap, at Γ, is weak: its Kane energy 2|p|²/m is 0.02 eV, as a mean over polarisations. The first transition at that point whose mean Kane energy is 1 eV or more lies 1.63 eV higher.", "Direct absorption that is under 1 per μm, but can still matter in a thick piece, begins at the least direct gap of 4.55 eV.", "Some polarisation reaches 1 per μm at 4.57 eV, but from 4.93 to 5.42 eV none does, and only at 6.59 eV do they all. The first polarisation lies at 43° from a and the last at 14° from b, 82° apart. In between, the strongest absorption falls back to 0.00 per μm, at 5.08 eV.", "Up to 12 eV, the mean ε₂, smoothed by 0.1 eV, has peaks of 2.6 at 5.8 eV, 0.41 at 7.3 eV, 5.6 at 9.7 eV and 6.2 at 11.5 eV.", "A weaker band lies below the main absorption, and the onset at 1 per μm may be either's.", "The remaining notes are on the crystal's structure and ground state.", "The crystal's relaxation moved far from the starting structure.", "Another structure of this formula, one from OQMD in space group C2/m, lies 25 meV per atom below the crystal."]}, "run_times": {"this_property": ["HSE06 single point with band energies (10 atoms, 3×3×3 k-mesh, bands at 8 k-points): 13 s on 16 vCPUs (Intel Xeon).", "r²SCAN+rVV10 single point with independent-particle optics (10 atoms, 64 k-points, 80 bands, k·p interpolation between the k-points): 87 s on 4 vCPUs (Intel Xeon).", "r²SCAN+rVV10 single point with independent-particle optics (10 atoms, 64 k-points, 1 k-point for the optics, 22 empty bands): 39 s on 4 vCPUs (Intel Xeon).", "Together these used 12 vCPU-minutes."]}}